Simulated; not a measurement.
{"formula": "Ta6Mo5Mn", "space_group": "Immm", "property": "surface energy and work function", "of": {"face": "(0 1 1)", "termination": "half a plane of Mn, with Ta at 0.49 Å beneath it as cut"}, "method": {"name": "r²SCAN on a slab", "program": "dft", "known_error": "In our r²SCAN tests on four faces of Fe and Ni, work functions were 0.25 to 1.0 eV too low, and Fe's mean surface energy matched measurement; other magnets' are untested."}, "notes": ["The slab was started in the crystal's magnetic order, and no other was tried at the face.", "The surface stress is rough: in our test on one face of a metal, it went from 0.8 to 1.9 N/m with the mesh and the thickness.", "The moments are sizes, for each element's outermost atoms, however deep those lie. Each is within a sphere whose radius is about 0.4 of its atom's shortest bond, so a change in that bond at the face changes the value by that alone.", "The cut leaves half of one plane on each side, and a face that ends in a whole plane can have very different values.", "The slab is bare and stoichiometric. A learned potential (PET-OMat) chose its cut and starting positions, from which r²SCAN relaxed it. A reconstruction may have been missed, and no other thickness was tried.", "The values leave out spin–orbit coupling.", "The remaining notes are on the crystal's structure and ground state.", "r²SCAN can give a metal moments that are too large, or that the real one lacks, and can choose the wrong order."], "values": {"surface_energy_J_per_m2": 3.08, "work_function_eV": 3.89, "tensile_surface_stress_averaged_over_directions_N_per_m": 2.3, "outer_atoms_move_out_from_slab_middle_A": {"Mn": -0.03}, "moment_within_spheres_of_topmost_atoms_μB": {"Mn": 4.01}, "their_moment_within_spheres_in_the_crystal_μB": {"Mn": 2.95}}, "structure": {"cell": {"a": 4.527, "b": 6.416, "c": 13.613}, "sites": [["Ta", "4g", 0, 0.2459, 0], ["Ta", "8l", 0, 0.252, 0.3323], ["Mo", "2b", 0, 0.5, 0.5], ["Mo", "4i", 0, 0, 0.1673], ["Mo", "4j", 0.5, 0, 0.3375], ["Mn", "2c", 0.5, 0.5, 0]], "relaxed_in": "r²SCAN", "starting_structure": "a calculated one from the Alexandria database", "slab": {"atoms": 48, "thickness_A": 11.6, "surface_cell": {"a": 7.86, "b": 9.05, "gamma": 106.9}}}, "ground_state": {"method": "r²SCAN", "program": "dft", "energy_above_hull_meV_per_atom": 25, "magnetic_order": "antiferromagnetic"}, "notes_on_the_results": {"notes": ["The cut breaks 23.5 Ta–Mo (2.75 to 2.79 Å), 14.7 Ta–Ta (3.18 to 3.26 Å), 11.7 Ta–Mn (2.79 to 2.80 Å), 8.8 Mo–Mn (3.16 to 3.21 Å) and 5.9 Mo–Mo (3.21 Å) bonds per nm², for the two new faces together.", "Another cut of this face gives 3.09 J/m², as the mean of its two sides."]}, "run_times": {"this_property": ["The learned potential PET-OMat, first guess at the structure, which DFT may not use (24 atoms): 9 s on 4 vCPUs (AMD EPYC).", "The learned potential PET-OMat, screening and relaxations of candidate slabs, 3 runs (at most 96 atoms): from 71 s (1 face) to 3.7 min (11 faces) on 16 vCPUs (AMD EPYC), summing to 6.3 min.", "r²SCAN relaxation in a fixed cell, 5 runs (spin-polarised, cell with vacuum): from 4.4 min (48 atoms, 20 k-points, 8 steps) to 11 min (48 atoms, 20 k-points, 9 steps) on 16 vCPUs, summing to 38 min.", "r²SCAN single point, 9 runs (spin-polarised): from 76 s (24 atoms, 648 k-points) to 11 min (96 atoms, 36 k-points, cell with vacuum) on 16 vCPUs, summing to 33 min.", "Together these used 21 vCPU-hours.", "These runs were for 5 cuts of its faces together."]}}